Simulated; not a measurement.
{"formula": "Ca2AgBi", "space_group": "P4/mmm", "property": "electric field gradients and quadrupole couplings", "method": {"name": "r²SCAN+rVV10", "program": "dft", "known_error": "In our tests on 74 crystals, 83 quadrupole couplings of various elements lay typically 10% from the measured ones, and within 25% four times in five, though small ones can be far off."}, "notes": ["The gradients are for atoms at rest. Vzz is the tensor's principal value of largest size. A coupling is the size of eQVzz/h, for the isotope's tabulated quadrupole moment Q (Stone, IAEA, INDC(NDS)-0833, 2021, and for Bi arXiv:2503.19488). The gradients are calculated with harder PAW data than usual, which can change the gradients at elements other than Bi by about a tenth.", "Spin–orbit coupling is left out, which can move the gradients at and beside Bi. In our tests it moved some heavy elements' by next to nothing, and Bi's in Bi₂Se₃ by over half."], "caution": "Some of these results are doubtful; see the notes after them.", "structure": {"cell": {"a": 5.179, "c": 4.054}, "sites": [["Ca", "2e", 0, 0.5, 0.5], ["Ag", "1a", 0, 0, 0], ["Bi", "1c", 0.5, 0.5, 0]], "relaxed_in": "r²SCAN+rVV10", "starting_structure": "a calculated one from the Alexandria database"}, "values": {"sites": {"Ca": {"Vzz_1e21_V_per_m2": -0.39, "asymmetry": 0.29, "isotope": "43Ca", "quadrupole_coupling_size_MHz": 0.388, "highest_NQR_line_MHz": 0.082}, "Ag": {"Vzz_1e21_V_per_m2": -5.18, "asymmetry": 0.0}, "Bi": {"Vzz_1e21_V_per_m2": -26.0, "asymmetry": 0.0, "Vzz_axis": "along c", "isotope": "209Bi", "quadrupole_coupling_size_MHz": 265, "highest_NQR_line_MHz": 44.1}}}, "ground_state": {"method": "r²SCAN+rVV10", "program": "dft", "energy_above_hull_meV_per_atom": 128, "magnetic_order": "none"}, "notes_on_the_results": {"notes": ["By Löwdin's projections, Bi's p orbital along the axis of Vzz holds 1.37 electrons, and the two across it 1.35 each on average. These counts move charge from anions to cations, so they compare only between sites with like neighbours, and to about 0.03 electron. In our tests an imbalance of under 0.2 electron followed the gradient poorly.", "At Ca and Ag, a coarser mesh of k-points may change the gradient by up to a quarter, or by 0.04 × 10²¹ V/m² where it is small.", "The remaining notes are on the crystal's structure and ground state.", "Another structure of this formula, one from the Materials Project in space group Fm-3m, lies 34 meV per atom below the crystal."]}, "run_times": {"this_property": ["r²SCAN+rVV10 single point with electric field gradients, 2 runs (4 atoms, 800 eV cutoff): 16 s (3,388 k-points) and 32 s (9,216 k-points) on 16 vCPUs (AMD EPYC).", "r²SCAN+rVV10 single point (4 atoms, 1,944 k-points): 17 s on 4 vCPUs (AMD EPYC).", "Together these used 14 vCPU-minutes."]}}